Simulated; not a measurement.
{"material": "amorphous Nb₀.₈Ta₀.₂O₂.₅ on GaN", "family": "amorphous insulators on GaN and silicon carbide", "design": {"channel": "GaN", "host": "Nb", "guest": "Ta", "share": 0.2, "nitrogen": 0}, "what": "one cell of amorphous Nb₀.₈Ta₀.₂O₂.₅", "formula": "Nb24Ta6O75", "method": "Quenched from the melt with the learned potential PET-MAD, which also gave the vibrations, and relaxed with its cell in r²SCAN (our DFT code). The gap with vibrations is from one snapshot, so its difference from the gap at rest is noisy. A gap is at Γ. It passes over one filled level for every 20 anions, and up to as many empty ones that are spread over fewer than ten atoms. The number of empty levels that are passed over is 0 in r²SCAN, 0 in HSE06, and in dielectric-dependent PBE0 0 at rest and 1 in the snapshot. So those four gaps may not all end on the same level. With no empty level passed over in each, and the same filled ones, the gaps would be 3.62, 4.64, 5.38 and 4.98 eV. Our DFT code is version 0.2.0, and VASP is version 6.6.1, in our patched build r10. PET-MAD gives forces in two ways, as the gradient of its energy and by a quicker direct prediction, which needn't agree with it. This cell was quenched with the gradient, and the glasses in the method's own check against measurements with the direct forces. The optical permittivity is from r²SCAN in VASP.", "check_against_measurements": {"summary": "Barriers for holes were compared with 18 photoemission values from three groups, mostly of simple oxides on GaN. A change of insulator within one group's values was 0.63 eV off, against 1.03 eV for predicting no change, but among the metal oxides alone it was hardly better than predicting no change. Barriers for electrons failed the same check (1.6 eV off, no better than no change), and oxynitrides, the interface's own dipole and the other properties are unchecked.", "properties": {"barrier for holes": {"bar": "missed, with an error in a change of 0.63 eV, where 0.5 was allowed and predicting no change gives 1.03", "least_change_taken_as_resolved": "0.65 eV"}}, "failed": {"barrier for electrons": "an error in a change of 1.63 eV, against a bar of 0.50 and 1.60 for predicting no change"}}, "known_limit": "Against 12 measured cases on GaN and SiC, ten of this method's conduction edges were within about 0.8 eV, as often high as low. MgO's was about 3 eV too low, and that of an oxide of Al and Ti 1.5 eV too high. So a change in the barrier for electrons between insulators was no better than predicting none.", "caveats": ["By our own rule, a cell is partly crystallised if its cations' strongest Bragg peak is over half a perfect crystal's. Glassy ones have 0.15 to 0.4 of it, and some lie between.", "The hybrid's gaps of these glasses can miss those of real films by about 2 eV either way. Silica's is 9.9 eV against a measured 8.9 (Afanas'ev and Stesmans, 2000), and MgO's barriers on GaN are 2.3 eV for holes and 0.1 for electrons, against a measured 1.2 and 2.8 (Supardan and colleagues, 2019)."], "quench_ps": 13.8, "partly_crystallised": false, "density_g_cm3": 4.287, "optical_permittivity_zz": 4.049, "gap_ev": {"r2scan": 3.621, "hse06": 4.641, "dielectric_dependent_pbe0": 5.376, "dielectric_dependent_pbe0_with_vibrations": 5.166}, "cations": {"Nb": {"anions_around": 5.25, "median_bond_angstrom": 1.928}, "Ta": {"anions_around": 5.333, "median_bond_angstrom": 1.951}}, "largest_force_left_ev_angstrom": 0.015, "structure_from_learned_potential": {"lattice_angstrom": [[12.177, 0.0, 0.0], [0.0, 12.177, 0.0], [0.0, 0.0, 12.177]], "sites_fractional": [["Nb", 0.6512, 0.8756, 0.9082], ["O", 0.2917, 0.5951, 0.5156], ["O", 0.4118, 0.0008, 0.5299], ["Nb", 0.9652, 0.0778, 0.8595], ["O", 0.6396, 0.7923, 0.0563], ["O", 0.4154, 0.1647, 0.7023], ["O", 0.2927, 0.8186, 0.5592], ["O", 0.8205, 0.3671, 0.2565], ["O", 0.0044, 0.7622, 0.3913], ["O", 0.6037, 0.3572, 0.7271], ["O", 0.357, 0.419, 0.1492], ["O", 0.8053, 0.8828, 0.3353], ["O", 0.3686, 0.9028, 0.0865], ["O", 0.1666, 0.7993, 0.1911], ["Ta", 0.3249, 0.5786, 0.3588], ["Nb", 0.6196, 0.6783, 0.1498], ["O", 0.3131, 0.0665, 0.9436], ["O", 0.7515, 0.7152, 0.5092], ["Nb", 0.6918, 0.8289, 0.4247], ["Nb", 0.264, 0.316, 0.2588], ["O", 0.2034, 0.116, 0.6087], ["Nb", 0.1829, 0.6665, 0.8548], ["Nb", 0.9312, 0.7711, 0.8372], ["O", 0.837, 0.3586, 0.4851], ["O", 0.8875, 0.8012, 0.6785], ["O", 0.6364, 0.2526, 0.3677], ["O", 0.9088, 0.4309, 0.0835], ["Ta", 0.9785, 0.4265, 0.52], ["O", 0.1418, 0.3794, 0.1783], ["O", 0.321, 0.9481, 0.3318], ["O", 0.1824, 0.0309, 0.1355], ["O", 0.3334, 0.9491, 0.7642], ["Nb", 0.2624, 0.9176, 0.1941], ["Nb", 0.7037, 0.1693, 0.0054], ["O", 0.8671, 0.1363, 0.3577], ["O", 0.0281, 0.5736, 0.1834], ["O", 0.6623, 0.01, 0.9632], ["O", 0.1227, 0.3755, 0.531], ["O", 0.4171, 0.293, 0.3205], ["Ta", 0.3329, 0.0505, 0.6486], ["Nb", 0.0986, 0.2488, 0.6322], ["O", 0.7034, 0.1463, 0.1437], ["Nb", 0.2597, 0.3897, 0.8504], ["Nb", 0.774, 0.2295, 0.4312], ["Ta", 0.5232, 0.2407, 0.7917], ["O", 0.7116, 0.5673, 0.6564], ["O", 0.1619, 0.5162, 0.8243], ["Nb", 0.8427, 0.6612, 0.6349], ["O", 0.3402, 0.5036, 0.9388], ["O", 0.2625, 0.6045, 0.2175], ["Ta", 0.4045, 0.8609, 0.443], ["Nb", 0.5909, 0.48, 0.6312], ["Nb", 0.9567, 0.8579, 0.3003], ["Nb", 0.7191, 0.0297, 0.6656], ["O", 0.294, 0.2134, 0.1342], ["O", 0.5847, 0.4247, 0.4905], ["O", 0.0421, 0.993, 0.3177], ["O", 0.9961, 0.4445, 0.3632], ["O", 0.8449, 0.1387, 0.9372], ["O", 0.1817, 0.2037, 0.3284], ["O", 0.0164, 0.7046, 0.9624], ["O", 0.4038, 0.338, 0.8237], ["O", 0.9512, 0.572, 0.5697], ["O", 0.3084, 0.6845, 0.7626], ["O", 0.6495, 0.7199, 0.2903], ["O", 0.9843, 0.9252, 0.8581], ["O", 0.2018, 0.2933, 0.95], ["O", 0.3624, 0.7361, 0.3581], ["Ta", 0.0323, 0.1461, 0.3453], ["O", 0.0307, 0.1836, 0.4933], ["O", 0.9572, 0.7943, 0.1594], ["O", 0.4684, 0.5586, 0.6593], ["O", 0.9671, 0.3337, 0.6511], ["O", 0.486, 0.755, 0.551], ["O", 0.0388, 0.1574, 0.7528], ["O", 0.7255, 0.5745, 0.1084], ["O", 0.6081, 0.4127, 0.2075], ["O", 0.4752, 0.6281, 0.1119], ["O", 0.0678, 0.1149, 0.972], ["O", 0.8723, 0.631, 0.786], ["O", 0.24, 0.8159, 0.9229], ["O", 0.6587, 0.9078, 0.7568], ["O", 0.708, 0.9332, 0.5369], ["Nb", 0.3404, 0.5505, 0.0863], ["Nb", 0.757, 0.4192, 0.1286], ["O", 0.4916, 0.846, 0.8995], ["O", 0.6232, 0.1285, 0.7362], ["O", 0.2079, 0.3189, 0.7206], ["O", 0.5488, 0.8832, 0.3882], ["Nb", 0.3605, 0.69, 0.6141], ["O", 0.7396, 0.1502, 0.5543], ["Nb", 0.9914, 0.4007, 0.2133], ["Nb", 0.0736, 0.691, 0.1112], ["O", 0.7207, 0.3294, 0.0109], ["Nb", 0.2145, 0.148, 0.0239], ["O", 0.5581, 0.2048, 0.9347], ["O", 0.4643, 0.5232, 0.3443], ["O", 0.2559, 0.4362, 0.3583], ["O", 0.995, 0.2417, 0.2284], ["Nb", 0.3532, 0.9091, 0.9192], ["O", 0.8486, 0.0439, 0.732], ["O", 0.7957, 0.8091, 0.9037], ["O", 0.0819, 0.7312, 0.7675], ["Nb", 0.5409, 0.3752, 0.3372], ["O", 0.2013, 0.6336, 0.0224]]}, "structure_after_r2scan": {"lattice_angstrom": [[12.335, -0.067, -0.258], [-0.067, 11.746, 0.192], [-0.258, 0.192, 12.08]], "sites_fractional": [["Nb", 0.6647, 0.8776, 0.9075], ["O", 0.2737, 0.6246, 0.4932], ["O", 0.4522, 0.0152, 0.5464], ["Nb", 0.9603, 0.0737, 0.8565], ["O", 0.6369, 0.7991, 0.0592], ["O", 0.4165, 0.1174, 0.7434], ["O", 0.3124, 0.861, 0.5693], ["O", 0.8146, 0.3719, 0.2556], ["O", 0.0171, 0.7578, 0.4209], ["O", 0.5701, 0.3623, 0.7238], ["O", 0.3383, 0.4499, 0.1358], ["O", 0.824, 0.8818, 0.3442], ["O", 0.3514, 0.8806, 0.1064], ["O", 0.1285, 0.8154, 0.2214], ["Ta", 0.3089, 0.6068, 0.3385], ["Nb", 0.6176, 0.6739, 0.1485], ["O", 0.3018, 0.0473, 0.9607], ["O", 0.7579, 0.7028, 0.5026], ["Nb", 0.7051, 0.8276, 0.4175], ["Nb", 0.2573, 0.3241, 0.2447], ["O", 0.2243, 0.097, 0.6086], ["Nb", 0.1942, 0.6367, 0.8448], ["Nb", 0.9237, 0.7464, 0.8574], ["O", 0.8247, 0.3719, 0.4888], ["O", 0.8856, 0.788, 0.6814], ["O", 0.6293, 0.2831, 0.3406], ["O", 0.9012, 0.4408, 0.0815], ["Ta", 0.9807, 0.4101, 0.525], ["O", 0.133, 0.3748, 0.1607], ["O", 0.3421, 0.9918, 0.3325], ["O", 0.1929, 0.0256, 0.1579], ["O", 0.3092, 0.9203, 0.7846], ["Nb", 0.2688, 0.8993, 0.2259], ["Nb", 0.7294, 0.1703, 0.003], ["O", 0.8741, 0.1583, 0.364], ["O", 0.0403, 0.557, 0.2161], ["O", 0.7277, 0.0025, 0.9616], ["O", 0.1294, 0.3697, 0.5458], ["O", 0.412, 0.3281, 0.3144], ["Ta", 0.3376, 0.0095, 0.6532], ["Nb", 0.1128, 0.2259, 0.6308], ["O", 0.7453, 0.1403, 0.1419], ["Nb", 0.2634, 0.3704, 0.8487], ["Nb", 0.7661, 0.2498, 0.4131], ["Ta", 0.5185, 0.2216, 0.801], ["O", 0.704, 0.569, 0.67], ["O", 0.1581, 0.4925, 0.7948], ["Nb", 0.8457, 0.6486, 0.6372], ["O", 0.3247, 0.5209, 0.9161], ["O", 0.2508, 0.6523, 0.1894], ["Ta", 0.4318, 0.9, 0.4375], ["Nb", 0.5805, 0.4899, 0.6322], ["Nb", 0.9744, 0.8435, 0.3106], ["Nb", 0.7142, 0.0393, 0.6544], ["O", 0.2969, 0.2217, 0.1353], ["O", 0.5768, 0.4449, 0.4855], ["O", 0.0404, 0.9982, 0.3214], ["O", 0.0014, 0.3747, 0.3686], ["O", 0.8629, 0.1733, 0.9248], ["O", 0.1772, 0.2171, 0.3261], ["O", 0.9786, 0.7037, 0.9976], ["O", 0.4088, 0.3205, 0.8568], ["O", 0.9544, 0.5592, 0.5714], ["O", 0.2902, 0.6874, 0.7309], ["O", 0.6511, 0.7214, 0.2888], ["O", 0.9529, 0.9161, 0.8694], ["O", 0.1941, 0.2833, 0.9496], ["O", 0.3365, 0.7838, 0.3429], ["Ta", 0.0302, 0.1514, 0.3435], ["O", 0.052, 0.1591, 0.4991], ["O", 0.9412, 0.7519, 0.1895], ["O", 0.4596, 0.5761, 0.652], ["O", 0.9697, 0.3039, 0.6431], ["O", 0.4827, 0.7601, 0.5225], ["O", 0.0558, 0.1322, 0.7533], ["O", 0.7326, 0.5937, 0.0865], ["O", 0.6099, 0.4772, 0.2088], ["O", 0.4688, 0.6446, 0.0985], ["O", 0.0668, 0.0926, 0.9766], ["O", 0.8839, 0.6051, 0.7906], ["O", 0.3048, 0.7437, 0.9396], ["O", 0.6503, 0.9223, 0.7547], ["O", 0.711, 0.9261, 0.5372], ["Nb", 0.3288, 0.582, 0.0623], ["Nb", 0.7528, 0.4358, 0.1233], ["O", 0.5018, 0.886, 0.913], ["O", 0.6294, 0.1499, 0.7195], ["O", 0.2319, 0.2903, 0.7209], ["O", 0.5638, 0.9037, 0.3715], ["Nb", 0.3582, 0.7001, 0.5963], ["O", 0.7223, 0.1546, 0.5257], ["Nb", 0.986, 0.3862, 0.2082], ["Nb", 0.0723, 0.68, 0.1334], ["O", 0.7037, 0.3381, 0.0158], ["Nb", 0.2074, 0.1311, 0.0363], ["O", 0.5769, 0.171, 0.9364], ["O", 0.4487, 0.5607, 0.3362], ["O", 0.2427, 0.4656, 0.3356], ["O", 0.9902, 0.2262, 0.2001], ["Nb", 0.3583, 0.8909, 0.9347], ["O", 0.8442, 0.0579, 0.7235], ["O", 0.7724, 0.7708, 0.89], ["O", 0.0788, 0.727, 0.8091], ["Nb", 0.5361, 0.411, 0.3312], ["O", 0.1623, 0.6133, 0.0091]]}, "run_times": ["r²SCAN and HSE06 on the channel's crystal in our DFT code (4 atoms): 11 s on 16 vCPUs (Intel Xeon).", "melt and quench of the insulator on the channel with PET-MAD, 10 runs (282 atoms): 651 to 2,253 s each on 16 vCPUs (AMD EPYC, Intel Xeon).", "r²SCAN relaxation of the stack in our DFT code, 10 runs (372 atoms): 413 to 1,036 s each on 16 vCPUs (AMD EPYC, Intel Xeon).", "melt, quench and vibrations of the glass with PET-MAD, on its energy's gradient, 6 runs (105 atoms): 2,993 to 3,252 s each on 4 vCPUs (AMD EPYC).", "r²SCAN relaxation of the glass in our DFT code, 6 runs (105 atoms): 166 to 667 s each on 16 vCPUs (AMD EPYC, Intel Xeon).", "levels of the glass in our DFT code, once with HSE06 and twice with dielectric-dependent PBE0, 6 runs (105 atoms): 359 to 580 s each on 16 vCPUs (AMD EPYC, Intel Xeon)."]}